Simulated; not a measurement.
{"formula": "Gd2Mo2O7", "space_group": "I4_1/a", "property": "a calculation that gave no result", "of": {"calculation": "a search for hops in a learned potential", "settings": {"ion": "Gd", "by": "interstitial"}}, "method": {"name": "a search for hops in a learned potential, for the crystal as relaxed in r²SCAN+U (U = 2.7 eV on Mo)", "program": "UPET 0.3.1, and the DFT code"}, "notes": ["The remaining notes are on the crystal's structure and ground state.", "The gap in r²SCAN+U may be too narrow, but a U on Mo or W can also open a gap in a crystal that is really a metal.", "r²SCAN+U can choose the wrong magnetic order, or give one to a crystal that really has none.", "With a U, an order of the d orbitals can distort a crystal far more than it really does."], "caution": "The crystal's structure or ground state is in some doubt; see the notes after the results.", "structure": {"origin_choice": 2, "cell": {"a": 7.346, "c": 10.361}, "sites": [["Gd", "8c", 0, 0, 0], ["Mo", "8d", 0, 0, 0.5], ["O", "4a", 0, 0.25, 0.125], ["O", "8e", 0, 0.25, 0.4153], ["O", "16f", 0.2086, 0.0366, 0.6328]], "relaxed_in": "r²SCAN+U (U = 2.7 eV on Mo)", "starting_structure": "a calculated one from the Materials Project"}, "ground_state": {"method": "r²SCAN+U", "program": "dft", "energy_above_hull_meV_per_atom": 0, "magnetic_order": "ferromagnetic"}, "notes_on_the_results": {"notes": ["No barrier is given for interstitial Gd, since the search in the learned potential failed to reach the saddle of a hop that may decide the barrier. So DFT had no sound path to calculate. The search ran in the learned potential PET-OMat, in a supercell of 88 atoms that repeats every 10.4 Å, with the crystal's lattice held. The interstitial and its saddles were then relaxed again in a cell of 176 atoms (12.7 Å), whose energies are given. The potential has no notion of charge. The interstitial can rest in several forms. The lowest turned up only along one of the paths, and is at (0.00, 0.07, 0.53), with 6 O at 2.18 to 2.39 Å and 4 Mo at 2.84 to 3.24 Å (1 atom of Mo has moved 2.2 Å). Form A, which is 0.74 eV higher, is at (0.00, 0.00, 0.25), with 7 O at 2.23 to 2.37 Å and 3 Mo at 2.80 to 2.84 Å. Energies are counted from the interstitial's lowest form. The lowest hops are one in which 2 atoms move together, by 4.46 and 2.55 Å, with its saddle at 2.80 eV; one of 3.64 Å along a, at 2.84 eV; one of 3.69 Å along ⟨111⟩, at 2.98 eV in the smaller cell; one of 3.70 Å along ⟨111⟩, at 3.03 eV; one of 3.65 Å along ⟨111⟩, at 3.03 eV in the smaller cell. A saddle that is given only for the smaller cell couldn't be followed into the larger. Of 31 candidate hops, 16 were followed to a saddle, and 5 of those proved to be several hops in a row. As the potential relaxes them, without DFT, the hops that it followed to a saddle cross the crystal along a, or along a like direction in a separate row at 2.80 eV, which is at best an upper limit. That figure doesn't count as a value. Halfway along, and roughly relaxed by the potential in the smaller cell, one hop whose saddle wasn't reached lies at 0.99 eV. The search broke down there, so that is no result. Every barrier, place, length and energy here, but the perfect crystal's, comes from structures that the learned potential relaxed and DFT didn't. Fixed settings of the search for hops, unless a run says otherwise: BFGS relaxes the defect's forms to 0.015 eV/Å or for 150 steps, whichever comes first. A band starts with 5 to 9 images between its ends, and has springs of 1 eV/Å² and the improved tangent. FIRE moves it to 0.3 eV/Å or for 25 steps, and then, with its top image climbing and looser limits for the others, to 0.04 eV/Å or for 80 steps. A band that passes a resting place is split there. A top image that hasn't settled is then moved on its own, by BFGS. A hop is given up if its ends relax to other places, if over 0.12 eV/Å is left on its top image, or if an atom jumps over 2.2 Å between images. In a larger cell BFGS relaxes each form and saddle to 0.01 eV/Å or for 110 steps, with a saddle kept from moving along its band. Any band still running 120 minutes into the search is stopped, and so is any relaxation at 180 minutes. Within one search, any second potential only recalculates the energies, with no atom moved, and its figures aren't given here.", "The remaining notes are on the crystal's structure and ground state.", "The crystal's relaxation began in space group Fd-3m with 22 atoms in the primitive cell, and didn't keep that symmetry.", "One compound that might be among its lowest competing phases, Gd₄Mo₄O₁₁ (from the Materials Project, space group Pbam, with 76 atoms in its primitive cell), went uncalculated, so the energy above the hull may be too low."]}, "run_times": {"this_calculation": ["The learned potential PET-OMat, relaxations and nudged elastic bands for an interstitial's hops (89 atoms, at least 16 paths, minima and saddles relaxed again with 177 atoms): 2.1 h on 16 vCPUs (AMD EPYC)."]}}